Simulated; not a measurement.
{"formula": "FeSn", "space_group": "P6/mmm", "property": "Mössbauer parameters", "of": {"nucleus": "119Sn"}, "method": {"name": "r²SCAN", "program": "dft", "known_error": "In our tests its isomer shifts missed 27 measured ones by 0.12 mm/s on average, and its splittings were typically a quarter off, and too large for tin(II)."}, "notes": ["The parameters are for atoms at rest. The splitting has the sign of eQVzz, for the excited nucleus's tabulated quadrupole moment Q of −132 mb (Stone, IAEA, INDC(NDS)-0833, 2021). A site's number counts its element's sites in the structure's order.", "The hyperfine field rests on the calculated magnetic order, leaves out its orbital and dipolar parts, and isn't given as a value. At Sb in Pd₂MnSb it was 15% too large (Phys. Rev. C 13, OSTI 7362589).", "The isomer shift is against CaSnO₃ or SnO₂, from the density at the nucleus by a straight line that is fitted to measured shifts. How well it ranks similar crystals hasn't been tested.", "Spin–orbit coupling is left out, which can move the gradients at and beside Sn. In our tests it moved some heavy elements' by next to nothing, and Bi's in Bi₂Se₃ by over half.", "The gradients are those of the magnetic state, whose order, uneven filling of the orbitals or slight distortion can give a site a gradient or an asymmetry that the structure's symmetry forbids.", "The remaining notes are on the crystal's structure and ground state.", "r²SCAN puts the magnetic metals Cr, Fe and Co too low in energy beside many of their compounds, so one that has been made can seem unstable, most of all where that element is among its competing phases. r²SCAN puts grey tin, the reference for Sn, about 0.1 eV per atom too far below white tin, the metal (against the real difference in Mehl et al., arXiv:2010.07168). So a metal's formation energy can be about 0.1 eV too high for each Sn atom, as our fit to measured intermetallics also finds, with a wide scatter. That changes its energy above the hull only where elemental Sn is a competing phase.", "r²SCAN can give a metal moments that are too large, or that the real one lacks, and can choose the wrong order."], "structure": {"cell": {"a": 5.31, "c": 4.515}, "sites": [["Fe", "3f", 0.5, 0, 0], ["Sn", "1a", 0, 0, 0], ["Sn", "2d", "1/3", "2/3", 0.5]], "relaxed_in": "r²SCAN", "starting_structure": "a measured one from the Crystallography Open Database"}, "values": {"sites": {"Sn1": {"isomer_shift_mm_per_s": 2.03, "quadrupole_splitting_mm_per_s": -3.39, "Vzz_1e21_V_per_m2": 40.9, "asymmetry": 0, "Vzz_axis": "along c", "contact_hyperfine_field_T": null}, "Sn2": {"isomer_shift_mm_per_s": 1.83, "quadrupole_splitting_mm_per_s": 1.76, "Vzz_1e21_V_per_m2": -21.2, "asymmetry": 0, "Vzz_axis": "along c", "contact_hyperfine_field_T": null}}, "mean_isomer_shift_mm_per_s": 1.9}, "ground_state": {"method": "r²SCAN", "program": "dft", "energy_above_hull_meV_per_atom": 69, "magnetic_order": "ferromagnetic"}, "notes_on_the_results": {"notes": ["At Sn1 the calculation gives a contact hyperfine field of +30.6 T, counted as positive along the crystal's net spin moment.", "At Sn2 the calculation gives a contact hyperfine field of +14.5 T, counted as positive along the crystal's net spin moment.", "By Löwdin's projections, Sn1's valence shell holds 1.58 s and 2.88 p electrons, of which the p orbital along the axis of Vzz holds 0.67 electrons, and the two across it 1.11 each on average; Sn2's valence shell holds 1.47 s and 2.91 p electrons, of which the p orbital along the axis of Vzz holds 1.17 electrons, and the two across it 0.87 each on average. These counts move charge from anions to cations, so they compare only between sites with like neighbours, and to about 0.03 electron. They can explain a change of tens of percent in a gradient, but no smaller one. In a few test crystals an s electron was worth about +3.6 mm/s of shift, and a p electron −0.4."]}, "run_times": {"this_property": ["r²SCAN single point with electric field gradients (6 atoms, 4,608 k-points, spin-polarised): 66 s on 16 vCPUs (AMD EPYC).", "r²SCAN single point with electric field gradients (6 atoms, 2,016 k-points, spin-polarised): 1.9 min on 4 vCPUs (Intel Xeon).", "r²SCAN single point (6 atoms, 1,200 k-points, spin-polarised): 3.0 min on 4 vCPUs (Intel Xeon).", "Together these used 37 vCPU-minutes."]}}